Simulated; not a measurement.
{"formula": "CaAl4S7", "space_group": "Pmn2_1", "property": "point defect", "of": {"defect": "Mg on Al's site", "site": ["Al", "4b", 0.2493, 0.8352, 0.7341]}, "method": {"name": "r²SCAN supercell at one k-point, searched from several starting structures in PBEsol, corrected for its size, and set against HSE06's band edges", "program": "VASP 6.6.1, with our DFT code for the band edges and the permittivity, and pydefect 0.10.1 for the correction", "known_error": "Twenty-four acceptors' levels were 0.26 eV from measured ones on average, and mostly too deep, and localised holes were up to 0.8 eV too deep; formation energies were 0.5 eV off for Schottky and Frenkel pairs, nearly all in halides, and a like calculation of neutral oxygen vacancies was 0.8 eV off."}, "notes": ["Charges from +1 to −1 were calculated, in a supercell of 96 atoms whose images lie 12.5 Å apart. There, at one mean-value k-point, away from Γ, VASP relaxed eleven defect structures with PBEsol, and then, with r²SCAN, the best at each charge that the defect held. A relaxation stops, often at its first step in the second functional, once it is predicted to gain under 4 meV more in the first or 8 meV in the second, and that gain is counted. One that runs out of steps may have up to 50 meV left. The size correction (after Kumagai and Oba) uses a static permittivity of 6.9 to 8.2 by axis. Of two sites it is on the one that is lowest at a charge of −1, by 0.25 eV in PBEsol. Its other charges were started only there, and on another site its levels may differ.", "This Mg has no valence electron left to give once the defect's charge is −1, so at +1 the further holes are on the host's atoms. Only the nearest neighbours are listed, so longer bonds may be left out. HSE06 often makes so wide a gap too narrow, by a few tenths of an eV or, in the widest, by over 2 eV, so levels may lie further from one edge or both than is given, and one just inside the true gap may be missed. The edges' error also passes into the formation energies of charged states, and of those with a shallow or localised carrier.", "The remaining notes are on the crystal's structure and ground state.", "The gap in r²SCAN is typically 20 to 30% too narrow, by our tests."], "caution": "Some of these results are doubtful; see the notes after them.", "values": {"host_band_gap_eV": 4.52, "stable_charges": [1, 0, -1], "transition_levels": [{"charges": "+1/0", "above_valence_band_eV": null, "below_conduction_band_eV": null}, {"charges": "0/-1", "above_valence_band_eV": 1.29, "below_conduction_band_eV": 3.23, "kind": "hole localised at the defect"}], "formation_energy_with_fermi_level_at_valence_band_top_eV": {"+1": 1.23, "0": 1.52, "-1": 2.81}, "formation_energy_with_fermi_level_in_mid_gap_eV": 0.55, "growth_for_these_energies": {"favours_the_defect": "most", "chemical_potentials_from_elements_at_0_K_eV": {"Mg": -3.59, "Al": -3.11}, "in_equilibrium_with": ["the phases into which the crystal would decompose, in its place", "elemental S", "solid Al₂S₃ from the Materials Project", "solid MgAl₂S₄ from the Materials Project"]}, "unpaired_electrons": {"+1": 0, "0": 1, "-1": 0}, "capture_of_a_carrier": {"charge_before": 0, "captures": "electron", "zero_phonon_line_eV": 3.23, "relaxation_energy_eV": 0.9, "mean_phonon_energy_meV": 34, "huang_rhys_factor": 26.4, "classical_barrier_to_nonradiative_capture_eV": 1.51, "emission_peak_if_radiative_eV": 2.33, "emission_width_at_300_K_eV": 0.54}}, "structure": {"cell": {"a": 15.119, "b": 6.263, "c": 6.065}, "sites": [["Ca", "2a", 0, 0.0793, 0], ["Al", "4b", 0.1203, 0.6522, 0.2228], ["Al", "4b", 0.2493, 0.8352, 0.7341], ["S", "2a", 0, 0.812, 0.3603], ["S", "4b", 0.1184, 0.7286, 0.8612], ["S", "4b", 0.1191, 0.3064, 0.3114], ["S", "4b", 0.2448, 0.8176, 0.3543]], "relaxed_in": "r²SCAN", "starting_structure": "a guess, made by putting other elements into another crystal's structure, and relaxing or resizing it with learned potentials"}, "ground_state": {"method": "r²SCAN", "program": "our DFT code", "energy_above_hull_meV_per_atom": 53, "magnetic_order": "none"}, "notes_on_the_results": {"notes": ["Aligned by the mean electrostatic potential, HSE06's valence-band top lies 0.45 eV below r²SCAN's, and its conduction-band bottom 0.16 eV above r²SCAN's, whose gap is 3.92 eV with the supercell's settings. Unless it is said below, a deep level stays put while those edges move, so its depth changes by that edge's shift.", "The level (+1/0) isn't settled, since if the localised hole comes out too deep, it comes out too near the valence band. The crossing (+1/−1) doesn't depend on that, and lies 0.79 eV above the valence-band top. At the level (0/−1) the hole is localised on a single S (one with 1 Al, 1 Ca and 1 Mg neighbours). Its energy is taken from the orbital that it empties, in the distorted cell with that orbital filled, since r²SCAN would spread it out, and moves with the valence-band top from r²SCAN to HSE06.", "At a charge of −1, it has 4 S at 2.37 to 2.47 Å, where Al had 4 S at 2.23 to 2.31 Å. At a charge of +1, it has 4 S at 2.29 to 2.71 Å, where Al had 4 S at 2.23 to 2.31 Å, and lies 0.5 Å off the site, and one S atom has moved 1.4 Å off its site, and two S have formed a bond of 2.19 Å. At a charge of 0 the defect has the localised hole. 72% of its orbital is on one S, with 14% on another S nearby. The first S's bond to Al, of 2.18 Å, lengthens by 0.09 Å, its bond to Mg, of 2.37 Å, lengthens by 0.09 Å, and its bond to Ca, of 2.82 Å, lengthens by 0.13 Å. The S moves 0.45 Å relative to those neighbours.", "These energies put the crystal 53 meV per atom above its competing phases of other formulas, so it is taken as level with them, which narrows the chemical potentials' range or fixes them.", "At a charge of 0 the defect can capture an electron from the conduction-band bottom, which frees 3.23 eV. The atoms then move, by 5.3 amu^½ Å in mass-weighted distance, and give 0.90 eV to phonons, so the emission peaks at 2.33 eV. Of that relaxation, 0.17 eV is the correction for the cell's size, mostly for the ions' polarisation beyond it. The motion and its forces are only those within the cell. By the forces that set off that motion, the phonons' mean energy is 34 meV, and so the Huang–Rhys factor is 26. That makes the band 0.41 eV wide at half its height in the cold, and 0.54 eV at 300 K. The two states' parabolas cross 1.5 eV up, which is the classical barrier to capture without light. Any error in HSE06's gap passes into these energies. Stiff modes rule the phonons' mean energy, so the Huang–Rhys factor is a lower bound. In our tests in GaN, this method's emission peaks were 0.15 to 0.9 eV too low.", "By this method a hole also traps itself in the perfect crystal, by 0.45 eV, so no more than the rest of its depth binds it to the defect.", "These numbers aren't settled, and are only for information. Counted from the valence-band top, the runs put the level (+1/0) at 0.28 eV.", "With the Fermi level less than 1.71 eV below the conduction-band bottom its energy is below zero, so it would form until it had pushed the Fermi level back. No growth is in equilibrium with so unstable a crystal. Its own atoms' chemical potentials are on average 0.05 eV higher than those that are used, and one element's may be many times that, which would shift the formation energies, but not the levels."]}, "run_times": {"this_property": ["Our DFT code, r²SCAN single point (24 atoms, 18 k-points): 22 s on 4 vCPUs (AMD EPYC).", "Our DFT code, HSE06 single point with band energies (24 atoms, 12 k-points, bands at 5 k-points): 2.7 min on 16 vCPUs (AMD EPYC).", "Our DFT code, r²SCAN single point with band energies (24 atoms, 36 k-points, bands at 4 k-points): 35 s on 4 vCPUs (AMD EPYC).", "Our DFT code, r²SCAN DFPT Γ-point phonons, permittivity and Born charges with their ground state (24 atoms, 18 k-points, further k-points of its own for the field's response): 76 s on 16 vCPUs (AMD EPYC).", "pydefect, finite-size charge corrections, 19 runs: 2 to 5 s each on 4 vCPUs (AMD EPYC), summing to 48 s.", "Its runs, timed or not, include those on the perfect crystal, and any on an element, but not those behind its hull of competing phases."]}}